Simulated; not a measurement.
{"material": "amorphous Sb₂₅Si₆Te₆₉", "family": "selector and phase-change alloys", "design": {"base": "Te", "second": "Sb", "second_percent": 25, "third": "Si", "third_percent": 6, "fourth": null, "fourth_percent": 0}, "nominal_atomic_percent": {"Sb": 25.0, "Si": 6.0, "Te": 69.0}, "method": "A learned potential (a NEP) cooled 6 melts of about 100 atoms (starting temperature 1200 K) at 0.7 K/ps, under 0.3 GPa, and another, PET-MAD, annealed them. r²SCAN+rVV10 then relaxed each glass's atoms and volume at 0 K. The melts were cooled under a load, which was chosen to bring six trial glasses near their measured densities. So fast a quench leaves more disorder than a real glass has, and the composition may really crystallise or unmix. The cells were relaxed in r²SCAN+rVV10 at one k-point, without spin, first by VASP and then more tightly by our DFT code, which moved a cell's atoms by up to 1.26 Å. The density, the neighbours, the spectrum and HSE06's levels are our DFT code's, of the cells as it left them. The moduli, the formation energy and any dielectric constant are VASP's, of the cells as VASP had left them. A cell counts as relaxed if no force is over 0.15 eV/Å. A learned potential proposes how the ions follow a strain or a field, and directions in which it slides are pinned. That can leave one cell's modulus a fifth too high. The moduli are Voigt's averages, an upper bound. Neighbours are counted within 0.4 Å of the sum of their covalent radii but not across four-membered rings, and their means are over the atoms. The mean bond length averages each kind of bond's median. The formation energy is from the elements' crystals and molecules, whose runs had their own cutoff and k-meshes, with no correction. The electrons' responses are plain r²SCAN's. The spectrum is our DFT code's, of independent electrons on a 2×2×2 mesh, with the empty bands raised by HSE06's shift. Tauc's line is fitted where α is 100,000 to 400,000 per cm. The index is at 1550 nm, from that spectrum alone. The index leaves out the defects' absorption, below the Tauc gap or under 0.25 eV in r²SCAN. From that cut up to the foot of the range of Tauc's fit, or to 0.2 eV above the cut if that is higher, ε₂ is capped by a curve of Tauc's form, (1 − cut/E)², which is scaled to meet the spectrum there, so that ε₂ falls to zero with no step. That shape is a choice. The index's standard error holds the cut and the cap still. A nearly gapless cell's index can be a fifth from the others'. In plain r²SCAN the mean gap of the cells is 0.54 eV at Γ, but 0.38 eV on the spectrum's mesh, so a gap at Γ can overstate a cell's band gap.", "check_against_measurements": {"summary": "Against measurements on chalcogenide films and glasses, this method's mean error, and its root-mean-square error in a change, were: density 3% low and 4% (32 cases, and 1 with no value); Young's modulus 14% low and 20% (32 cases); index 7% high and 11% (18 cases); dielectric constant κ 4% high and 24% (8 cases, and 2 with no value); Tauc gap 22% low and 29% (27 cases). Over amorphous materials of all sorts, they were 1% high and 2% for 50 bond lengths, and 1% high and 13% for 53 coordination numbers. Between like materials the Tauc gap did no better than predicting no change. There were too few cases to judge dielectric constant κ. No formation energy or thermal conductivity was compared. The check didn't have the cap on the spectrum, or our DFT code's relaxation, spectra and levels, so the errors with those are untested.", "properties": {"density": {"bar": "met", "least_change_taken_as_resolved": "10%"}, "Young's modulus": {"bar": "missed, with an error in a change of 20%, against a bar of 13% and 44% for predicting no change", "least_change_taken_as_resolved": "22%"}, "refractive index": {"bar": "missed, with an error in a change of 11%, against a bar of 3.5% and 22% for predicting no change", "least_change_taken_as_resolved": "13%"}, "mean bond length": {"bar": "missed, with an error in a change of 2.7% among films, against a bar of 2% and 22% for predicting no change", "least_change_taken_as_resolved": "4%"}, "mean coordination number": {"bar": "missed, with an error in a change of 13% (15% among films), against a bar of 10% and 69% for predicting no change", "least_change_taken_as_resolved": "17%"}}, "failed": {"Tauc gap, between like materials": "an error in a change of 29%, against a bar of 9% and 24% for predicting no change"}}, "density_g_per_cm3": {"mean": 5.591, "standard_error": 0.016, "cells": 6}, "youngs_modulus_gpa": null, "refractive_index": {"mean": 4.282, "standard_error": 0.044, "cells": 6}, "tauc_gap_ev": {"mean": 0.853, "standard_error": 0.047, "cells": 6}, "mean_coordination": {"mean": 2.563, "standard_error": 0.014, "cells": 6}, "mean_bond_length_angstrom": {"mean": 2.814, "standard_error": 0.003, "cells": 6}, "formation_energy_ev_per_atom": {"mean": 0.016, "standard_error": 0.003, "cells": 6}, "reuss_lower_bound_on_youngs_modulus_gpa": null, "neighbours": {"Sb": {"Sb": {"number": 0.027, "median_distance_angstrom": 3.033}, "Te": {"number": 3.273, "median_distance_angstrom": 2.894}}, "Si": {"Sb": {"number": 0.056, "median_distance_angstrom": 2.649}, "Si": {"number": 0.111, "median_distance_angstrom": 2.34}, "Te": {"number": 3.833, "median_distance_angstrom": 2.534}}, "Te": {"Sb": {"number": 1.186, "median_distance_angstrom": 2.894}, "Si": {"number": 0.333, "median_distance_angstrom": 2.534}, "Te": {"number": 0.647, "median_distance_angstrom": 2.816}}}, "spectrum": {"note": "Near and below the gap it includes the defect states that so fast a quench leaves. There one cell's transition can dominate, and so coarse a mesh can exaggerate it. Points that those lowest transitions dominate are left out.", "photon_energy_ev": [0.9, 1.4, 1.9, 2.4, 2.9, 3.4, 3.9], "epsilon_2": [2.272, 8.691, 16.771, 20.383, 19.092, 15.64, 12.38]}, "each_cells_hse06_gap_between_levels_at_gamma_ev": [0.416, 0.449, 1.13, 1.041, 0.437, 1.053], "hse06_shift_of_the_spectrum_ev": 0.289, "each_cells_refractive_index": [4.409, 4.293, 4.129, 4.174, 4.371, 4.307], "notes_on_the_results": {"why_null": "Values of youngs_modulus_gpa and reuss_lower_bound_on_youngs_modulus_gpa that aren't known to be sound are left out.", "remarks": ["Cell 1 gave no response to a field. As VASP had left it, its gap in r²SCAN is under 0.25 eV, which is too narrow for a finite field.", "Cell 2 gave no response to a field. As VASP had left it, its gap in r²SCAN is under 0.25 eV, which is too narrow for a finite field.", "Cell 3 gave no response to a field. As VASP had left it, its gap in r²SCAN is under 0.25 eV, which is too narrow for a finite field.", "Cell 4 gave no response to a field. The electrons didn't reach self-consistency.", "HSE06's highest filled and lowest empty levels at Γ may be a defect's.", "HSE06's shift is how much further apart it puts the six levels on each side of the gap, on average, than r²SCAN does.", "Tauc's line is fitted to the cells' mean r²SCAN spectrum of independent electrons, raised by HSE06's shift, where α is 100,000 to 400,000 cm⁻¹.", "The cells that have a spectrum have a mean density of 5.591 g/cm³.", "The index depends on the place and the shape of its cut. With a linear ramp from 0.2 eV below the cut to 0.2 eV above it, in place of the cap, it would be 4.347."]}, "run_times": ["melt and quench on a learned NEP in LAMMPS, and an anneal on PET-MAD-S 1.6, 6 runs (97 to 103 atoms): 1,177 to 1,437 s each on 4 vCPUs (AMD EPYC).", "r²SCAN+rVV10 relaxation in our DFT code, 6 runs (97 to 103 atoms): 144 to 371 s each on 8 vCPUs (AMD EPYC, Intel Xeon).", "r²SCAN optical spectrum and HSE06 levels in our DFT code, 6 runs (97 to 103 atoms): 125 to 282 s each on 16 vCPUs (AMD EPYC)."]}